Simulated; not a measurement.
{"formula": "Ba2HfTiN4", "space_group": "P4mm", "property": "quasiparticle band gap", "method": {"name": "G₀W₀ from r²SCAN, without phonons or spin–orbit coupling, but for the values that name the coupling", "program": "dft", "known_error": "In our tests on nine chalcogenides, nitrides and silicides of early transition metals, G₀W₀ from r²SCAN missed the measured gap by 0.15 eV on average, and was usually too wide."}, "notes": ["For the gap with spin–orbit coupling, each band edge is moved as the coupling moves it in r²SCAN.", "The DFT code gives the quasiparticle levels, and our own scripts extrapolate them in plane waves and k-points and interpolate them onto a denser mesh of k-points.", "Coordinates of k are in the reciprocal axes of the conventional cell."], "values": {"band_gap_eV": 2.1, "gap_type": "direct, or nearly so", "valence_top_at": "near k = (0, 0, 0.28)", "conduction_bottom_at": "near k = (0, 0, 0.28)", "least_direct_gap_eV": 2.1, "numerical_error_eV": 0.08, "quasiparticle_weight_at_valence_top": 0.75, "quasiparticle_weight_at_conduction_bottom": 0.8, "gap_between_the_same_states_in_r²SCAN_eV": 1.22, "gap_between_the_same_states_with_bare_exchange_eV": 9.9, "band_gap_with_spin_orbit_eV": 2.01, "least_direct_gap_with_spin_orbit_eV": 2.01}, "structure": {"cell": {"a": 4.055, "c": 8.242}, "sites": [["Ba", "1a", 0, 0, 0], ["Ba", "1b", 0.5, 0.5, 0.3194], ["Hf", "1a", 0, 0, 0.5911], ["Ti", "1b", 0.5, 0.5, 0.7571], ["N", "1a", 0, 0, 0.3499], ["N", "1b", 0.5, 0.5, 0.976], ["N", "2c", 0.5, 0, 0.6834]], "relaxed_in": "r²SCAN", "starting_structure": "a calculated one from the Open Quantum Materials Database"}, "ground_state": {"method": "r²SCAN", "program": "dft", "energy_above_hull_meV_per_atom": 6, "band_gap_eV": 1.22, "band_gap_with_spin_orbit_eV": 1.13, "magnetic_order": "none"}, "notes_on_the_results": {"notes": ["Other k-points, in another valley or along a flat band, lie so near an edge in energy that whether the gap is direct is too close to tell. Taken at face value, the valence band is 0.04 eV lower at A than at a point near k = (0, 0, 0.28).", "On 144 k-points, with the screening and the empty bands cut off at 100 eV, G₀W₀'s gap is an unconverged 2.06 eV. Extrapolating the mesh, from 64 and 144 points, changes that by 0.00 eV. Extrapolating the basis, by runs with harder PAW files and cutoffs of up to 400 eV on a coarser mesh, and by a remainder that is fitted to higher cutoffs in small cells, changes it by +0.03 eV. An edge lies between the mesh's points, where the correction is interpolated. The numerical error is about ±0.08 eV, mostly from interpolating between the mesh's k-points."]}, "run_times": {"this_property": ["G₀W₀@r²SCAN quasiparticle energies with their ground state, 4 runs (8 atoms): from 11 s (4 k-points, 347 bands, 100 eV screening cutoff) to 68 s (64 k-points, 347 bands, 100 eV screening cutoff) on 4 vCPUs (Intel Xeon), summing to 2.4 min.", "G₀W₀@r²SCAN quasiparticle energies with their ground state, 2 runs (8 atoms): 28 s (144 k-points, 347 bands, 100 eV screening cutoff) and 49 s (4 k-points, 2,500 bands, 400 eV screening cutoff) on 16 vCPUs (Intel Xeon).", "r²SCAN single point with band energies (8 atoms, 64 k-points, bands at 26 k-points): 10 s on 4 vCPUs (Intel Xeon).", "r²SCAN+SOC single point with band energies (8 atoms, 64 k-points, with a search for the band edges over many further k-points): 10 s on 16 vCPUs (Intel Xeon).", "Together these used 34 vCPU-minutes."]}}